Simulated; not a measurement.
{"formula": "Cr2FeZnN", "space_group": "P4/mmm", "property": "Bader charges", "method": {"name": "r²SCAN, with Bader's analysis of the density", "program": "our DFT code", "known_error": "In our tests on over 100 crystals, our DFT code's and VASP's mean charges of an element differed by 0.01 e in the median, and by about 0.3 e at most, in perchlorates, where our DFT code's match a calculation with all the electrons."}, "notes": ["A Bader charge is not an oxidation state: in a salt it's usually smaller, and in an alloy it also counts how the atoms share the space.", "Our own script averages the atoms' charges, and gives any maximum of the density on a bond between two like atoms of a non-metal or metalloid to those atoms.", "Electrons between the atoms, as in an electride, count as an atom's unless the density has a maximum there.", "The remaining notes are on the crystal's structure and ground state.", "r²SCAN can give a metal moments that are too large, or that the real one lacks, and can choose the wrong order.", "r²SCAN puts the magnetic metals Cr, Fe and Co too low in energy beside many of their compounds, so this crystal's energy above the hull may be too high."], "caution": "The crystal's structure or ground state is in some doubt; see the notes after the results.", "structure": {"cell": {"a": 3.977, "c": 3.744}, "sites": [["Cr", "2e", 0, 0.5, 0.5], ["Fe", "1a", 0, 0, 0], ["Zn", "1c", 0.5, 0.5, 0], ["N", "1b", 0, 0, 0.5]], "relaxed_in": "r²SCAN", "starting_structure": "a calculated one from the Alexandria database"}, "values": {"mean_charges_e": {"Cr": 0.83, "Fe": 0.4, "Zn": -0.41, "N": -1.66}, "mean_basin_volumes_Å3": {"Cr": 11.2, "Fe": 11.9, "Zn": 15.6, "N": 9.2}}, "ground_state": {"method": "r²SCAN", "program": "our DFT code", "energy_above_hull_meV_per_atom": 186, "magnetic_order": "antiferromagnetic"}, "notes_on_the_results": {"notes": ["The remaining notes are on the crystal's structure and ground state.", "In its magnetic order, a distortion shifts atoms by up to 0.07 Å, which is averaged out in the structure that is given."]}, "run_times": {"this_property": ["Our DFT code, r²SCAN single point with Bader charges (10 atoms, 784 k-points, spin-polarised): 92 s on 4 vCPUs (Intel Xeon)."]}}